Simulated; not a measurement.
{"formula": "BaMgRhZn2", "space_group": "P4/mmm", "property": "Bader charges", "method": {"name": "r²SCAN, with Bader's analysis of the density", "program": "our DFT code", "known_error": "In our tests on over 100 crystals, our DFT code's and VASP's mean charges of an element differed by 0.01 e in the median, and by about 0.3 e at most, in perchlorates, where our DFT code's match a calculation with all the electrons."}, "notes": ["A Bader charge is not an oxidation state: in a salt it's usually smaller, and in an alloy it also counts how the atoms share the space.", "Our own script averages the atoms' charges, and gives any maximum of the density on a bond between two like atoms of a non-metal or metalloid to those atoms.", "Electrons between the atoms, as in an electride, count as an atom's unless the density has a maximum there."], "structure": {"cell": {"a": 4.939, "c": 4.924}, "sites": [["Ba", "1a", 0, 0, 0], ["Mg", "1c", 0.5, 0.5, 0], ["Rh", "1d", 0.5, 0.5, 0.5], ["Zn", "2e", 0, 0.5, 0.5]], "relaxed_in": "r²SCAN", "starting_structure": "a calculated one from the Alexandria database"}, "values": {"mean_charges_e": {"Ba": 1.19, "Mg": 1.22, "Rh": -2.09, "Zn": -0.16}, "mean_basin_volumes_Å3": {"Ba": 29.3, "Mg": 11.0, "Rh": 34.1, "Zn": 22.9}}, "ground_state": {"method": "r²SCAN", "program": "our DFT code", "energy_above_hull_meV_per_atom": 48, "magnetic_order": "none"}, "run_times": {"this_property": ["Our DFT code, r²SCAN single point with Bader charges (5 atoms, 686 k-points): 14 s on 4 vCPUs (AMD EPYC)."]}}